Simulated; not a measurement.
{"formula": "WS2", "space_group": "P6_3/mmc", "property": "point defect", "of": {"defect": "S on W's site"}, "method": {"name": "DD-RSH-CAM supercell at one k-point, with the atoms relaxed from where r²SCAN+rVV10 left them after a search in PBEsol, and corrected for its size, with r²SCAN+rVV10's changes of energy in a larger supercell of 114 atoms", "program": "VASP 6.6.1, with our DFT code for the band gap and the permittivities, and pydefect 0.10.1 for the correction", "known_error": "This sort of defect wasn't checked systematically, but donors' levels deeper than 0.1 eV were 0.4 eV from measured ones on average, and anion vacancies' 0.2 eV; those tests had no larger supercell and no relaxation in the hybrid."}, "notes": ["Charges from +2 to −2 were calculated, in a supercell of 54 atoms whose images lie 9.5 Å apart. There, at one mean-value k-point, away from Γ, VASP relaxed 17 defect structures with PBEsol, and then, with r²SCAN+rVV10, the best at each charge that the defect held. A relaxation stops, often at its first step in the second functional, once it is predicted to gain under 4 meV more in the first or 8 meV in the second, and that gain is counted. One that runs out of steps may have up to 50 meV left. The size correction (after Kumagai and Oba) uses a static permittivity of 5.4 to 13.3 by axis.", "Only the nearest neighbours are listed, so longer bonds may be left out.", "The remaining notes are on the crystal's structure and ground state.", "The gap in r²SCAN+rVV10 is typically 20 to 30% too narrow, by our tests."], "caution": "Some of these results are doubtful; see the notes after them.", "values": {"host_band_gap_eV": 1.62, "stable_charges": [0, -1], "transition_levels": [{"charges": "0/-1", "above_valence_band_eV": 0.95, "below_conduction_band_eV": 0.67}], "capture_of_a_carrier": {"charge_before": -1, "captures": "hole", "zero_phonon_line_eV": 0.95, "relaxation_energy_eV": 0.04, "mean_phonon_energy_meV": null, "huang_rhys_factor": null, "classical_barrier_to_nonradiative_capture_eV": null, "emission_peak_if_radiative_eV": 0.91, "emission_width_at_300_K_eV": 0.1}}, "structure": {"cell": {"a": 3.17, "c": 12.492}, "sites": [["W", "2c", "1/3", "2/3", 0.25], ["S", "4f", "1/3", "2/3", 0.6249]], "relaxed_in": "r²SCAN+rVV10", "starting_structure": "a measured one from the Crystallography Open Database"}, "ground_state": {"method": "r²SCAN+rVV10", "program": "our DFT code", "energy_above_hull_meV_per_atom": 0, "magnetic_order": "none"}, "notes_on_the_results": {"notes": ["VASP then relaxed the perfect cell and five of the defect's structures in DD-RSH-CAM, on the same lattice but without dispersion forces. The perfect cell's atoms moved by up to 0.02 Å, which gained 0.17 eV, and the defect's structures were given the same moves beforehand. The valence-band top is the perfect cell's highest level, moved by r²SCAN's step from its k-point to the true top. The gap of 1.62 eV is DD-RSH-CAM's by our DFT code on r²SCAN's structure, plus the 0.01 eV by which relaxing widened it at the cell's k-point. These values leave out spin–orbit coupling, which narrows the ground state's gap by 0.05 eV. DD-RSH-CAM's share of exact exchange falls from 100% at short range to 9% at long range, which is the inverse of the crystal's electronic permittivity, and is half way between at 0.3 Å. Where a band edge is made of d levels whose shell isn't full, DD-RSH-CAM's gap can be far too wide: by 1 to 3 eV in the monoxides from MnO to NiO (Liu et al., 2020, J. Phys.: Condens. Matter 32, 015502). In our tests it is 0.7 eV too wide in TiO₂, whose shell is empty, and in LiCoO₂, whose cobalt has no moment, it is 6.5 eV where HSE06 gives 4.2.", "With r²SCAN+rVV10, VASP also relaxed the states that are stable or nearly so in a larger supercell, of 114 atoms whose images lie 13.8 Å apart, and corrected them likewise. That changed their energies by +0.09 eV at +1, +0.02 eV at 0, +0.04 eV at −1 and +0.07 eV at −2. DD-RSH-CAM wasn't run in that cell, and its energies at those charges are given the same changes.", "As the Fermi level rises through the gap, the defect's charge goes from 0 to −1. (0/−1) lies 0.95 eV above the valence-band top and 0.67 eV below the conduction-band bottom. No positive state was found to be stable in the gap (though the crossing (+1/0) lies only 0.25 eV inside the valence band).", "Counting from the valence-band top, the study from r²SCAN+rVV10's energies, in HSE06's gap of 1.6 eV, has (0/−1) at 0.88 eV; (−1/−2) at 1.54 eV. That puts (0/−1) 0.70 eV and (−1/−2) 0.03 eV below HSE06's conduction-band bottom.", "At a charge of 0, it has 4 S at 2.27 Å and 2 W at 2.60 Å, where W had 6 S at 2.39 Å, and lies 0.7 Å off the site. At a charge of −1, with one unpaired electron and 71% of the atoms' spin on two W, it has 4 S at 2.28 Å and 2 W at 2.60 Å, where W had 6 S at 2.39 Å, and lies 0.7 Å off the site.", "The defect's own relaxation in DD-RSH-CAM gained 0.01 eV at +2, 0.01 eV at +1, 0.01 eV at 0, 0.01 eV at −1 and 0.01 eV at −2.", "At a charge of −1 the defect can capture a hole from the valence-band top, which frees 0.95 eV. The atoms then move, by 0.5 amu^½ Å in mass-weighted distance, and give 0.04 eV to phonons, so the emission peaks at 0.91 eV. They relax too little within the cell for the phonons' energy to be told from noise, but by a classical estimate the band is 0.10 eV wide at half its height at 300 K. As it came, that energy is 43 meV, for a Huang–Rhys factor of 0.9, which is only for information. The two states' parabolas cross 5.6 eV up, which is the classical barrier to capture without light. Any error in DD-RSH-CAM's gap passes into these energies. With so little relaxation the barrier can't be told from noise either. This hybrid's light wasn't checked against measurement."]}, "run_times": {"this_property": ["Our DFT code, r²SCAN DFPT permittivity and Born charges with their ground state (6 atoms, 243 k-points, 243-point k-mesh for the density and further k-points of its own for the field's response): 30 s on 4 vCPUs (AMD EPYC).", "Our DFT code, RPA@r²SCAN dielectric matrix at one q-point with its ground state (6 atoms, 9 k-points, 976 empty bands, 150 eV screening cutoff): 7 s on 16 vCPUs (AMD EPYC).", "Our DFT code, DD-RSH-CAM single point (6 atoms, 243 k-points): 22 s on 16 vCPUs (AMD EPYC).", "Our DFT code, DD-RSH-CAM's screened stand-in single point with band energies (6 atoms, 243 k-points, bands at 4 k-points): 52 s on 16 vCPUs (AMD EPYC).", "Our DFT code, r²SCAN single point, 2 runs (6 atoms): 5 s (98 k-points) and 5 s (432 k-points) on 4 vCPUs (AMD EPYC).", "Our DFT code, r²SCAN single point with band energies, 4 runs (6 atoms): from 4 s (98 k-points, bands at 7 k-points) to 5 s (98 k-points, bands at 21 k-points) on 4 vCPUs (AMD EPYC), summing to 18 s.", "Our DFT code, HSE06 single point with band energies (6 atoms, 243 k-points, bands at 4 k-points): 33 s on 16 vCPUs (AMD EPYC).", "Our DFT code, r²SCAN DFPT Γ-point phonons, permittivity and Born charges with their ground state (6 atoms, 243 k-points, 243-point k-mesh for the density and further k-points of its own for the field's response): 18 s on 16 vCPUs (AMD EPYC).", "pydefect, finite-size charge corrections, 23 runs: 2 to 5 s each on 4 vCPUs, summing to 60 s.", "Its runs, timed or not, include those on the perfect crystal, and the semilocal search for the defect's structures."]}}